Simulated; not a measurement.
{"formula": "LiPN2", "space_group": "I-42d", "property": "surface energy and band edges", "of": {"face": "(0 0 1)", "termination": "half a plane of N, with LiP at 0.91 Å beneath it as cut"}, "method": {"name": "r²SCAN on a slab, with HSE06 for the band edges that are marked so", "program": "dft", "known_error": "In our tests on ten faces, ionisation energies were on average 0.4 eV off in HSE06 and 0.8 in r²SCAN, and up to 1.1 and 1.7 too low (MgO), and seven faces' affinities 0.3 and 0.4 eV off on average, and up to 0.9 and 1.2; the surface energy is untested."}, "notes": ["The band edges are the crystal's own, and leave out the face's states in the gap.", "The cut leaves half of one plane on each side, and a face that ends in a whole plane can have very different values.", "The cut breaks 9.8 Li–N (2.09 Å) and 9.8 P–N (1.64 Å) bonds per nm², for the two new faces together.", "The slab is bare and stoichiometric. A learned potential (PET-OMat) chose its cut and starting positions, from which r²SCAN relaxed it, with its middle held. A reconstruction may have been missed.", "The remaining notes are on the crystal's structure and ground state.", "The gap in r²SCAN is typically 20 to 30% too narrow, by our tests."], "caution": "Some of these results are doubtful; see the notes after them.", "values": {"surface_energy_J_per_m2": 2.63, "ionisation_energy_eV": 6.63, "electron_affinity_eV": 2.28, "ionisation_energy_hse06_eV": 7.27, "electron_affinity_hse06_eV": 2.13, "gap_at_face_eV": 3.71, "filled_surface_states_above_valence_top_eV": 0.49, "empty_surface_states_below_conduction_bottom_eV": 0.15, "tensile_surface_stress_averaged_over_directions_N_per_m": 0.7, "outer_atoms_move_out_from_slab_middle_A": {"N": 0.34}}, "structure": {"cell": {"a": 4.527, "c": 7.252}, "sites": [["Li", "4a", 0, 0, 0], ["P", "4b", 0, 0, 0.5], ["N", "8d", 0.3314, 0.25, 0.125]], "relaxed_in": "r²SCAN", "starting_structure": "a measured one from the Crystallography Open Database", "slab": {"atoms": 40, "thickness_A": 18.1, "surface_cell": {"a": 4.53, "b": 4.53, "gamma": 90.0}}}, "ground_state": {"method": "r²SCAN", "program": "dft", "energy_above_hull_meV_per_atom": 0, "magnetic_order": "none"}, "notes_on_the_results": {"notes": ["Relaxing moves Li atoms by up to 1.6 Å, so the values are of a face that has rearranged, and may no longer end as it was cut.", "Another cut of this face, which the learned potential puts about as low or lower, wasn't calculated to the end or failed a check."]}, "run_times": {"this_property": ["The learned potential PET-OMat, first guess at the structure, which DFT may not use (8 atoms): 7 s on 4 vCPUs (Intel Xeon).", "The learned potential PET-OMat, screening and relaxations of candidate slabs, 3 runs (at most 128 atoms): from 1.7 min (1 face) to 13 min (13 faces) on 16 vCPUs, summing to 17 min.", "r²SCAN relaxation in a fixed cell (32 atoms, 16 k-points, cell with vacuum, 7 steps): 69 s on 4 vCPUs (Intel Xeon Platinum 8488C).", "r²SCAN single point, 3 runs: from 4 s (8 atoms, 200 k-points) to 40 s (32 atoms, 25 k-points, cell with vacuum) on 4 vCPUs, summing to 81 s.", "r²SCAN relaxation in a fixed cell, 5 runs (cell with vacuum): from 11 s (24 atoms, 16 k-points, 7 steps) to 50 s (80 atoms, 8 k-points, 8 steps) on 16 vCPUs (Intel Xeon), summing to 2.5 min.", "r²SCAN single point, 12 runs: from 13 s (48 atoms, 25 k-points, cell with vacuum) to 3.7 min (80 atoms, 84 k-points, cell with vacuum) on 16 vCPUs, summing to 12 min.", "r²SCAN single point, 8 runs: from 8 s (8 atoms, 175 k-points) to 33 s (48 atoms, 6 k-points, cell with vacuum) on 4 vCPUs (Intel Xeon), summing to 2.4 min.", "r²SCAN single point with band energies, 3 runs (cell with vacuum): from 25 s (48 atoms, 25 k-points, bands at 38 k-points) to 55 s (80 atoms, 15 k-points, bands at 22 k-points) on 16 vCPUs, summing to 1.8 min.", "r²SCAN single point with band energies, 2 runs (8 atoms, bands at 1 k-point): 4 s (75 k-points) and 6 s (5×5×5 k-mesh) on 4 vCPUs (Intel Xeon).", "HSE06 single point with band energies (8 atoms, 75 k-points, bands at 3 k-points): 7 s on 16 vCPUs (AMD EPYC).", "HSE06 single point, 3 runs (cell with vacuum): from 16 s (24 atoms, 9 k-points) to 29 s (48 atoms, 6 k-points) on 16 vCPUs, summing to 65 s.", "Together these used 9.6 vCPU-hours.", "These runs were for 6 cuts of its faces together."]}}